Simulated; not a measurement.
{"formula": "CsKZnH4", "space_group": "Cmcm", "property": "refractive index and optical absorption", "method": {"name": "r²SCAN by independent particles, moved to HSE06's gap, without excitons, local fields, phonons or spin–orbit coupling", "program": "dft", "known_error": "In our tests on 54 crystals with direct gaps over 1.2 eV, it missed the refractive index measured below the gap by 3% on average, while Abbe numbers were about a quarter too high, and absorption near the edge was often only half the measured."}, "notes": ["Coordinates of k are in the reciprocal axes of the conventional cell.", "The remaining notes are on the crystal's structure and ground state.", "The gap in r²SCAN is typically 20 to 30% too narrow, by our tests."], "values": {"refractive_index_at_long_wavelengths": 1.68, "electronic_permittivity": 2.82, "refractive_index_at_589_nm": 1.72, "refractive_index_at_589_nm_by_polarisation": {"along a": 1.72, "along b": 1.71, "along c": 1.74}, "birefringence_at_long_wavelengths": 0.024, "birefringence_at_589_nm": 0.031, "abbe_number": 22, "onset_of_direct_absorption_at_1_per_μm_eV": 4.52, "onset_above_band_gap_eV": 0.05, "onset_of_direct_absorption_at_10_per_μm_eV": 4.95, "direct_absorption_at_589_nm_per_μm": 0, "efficiency_of_an_ideal_solar_cell_0.5_μm_thick_by_direct_absorption_percent": 0.0}, "structure": {"cell": {"a": 5.478, "b": 10.171, "c": 10.434}, "sites": [["Cs", "4a", 0, 0, 0], ["K", "4c", 0, 0.2904, 0.25], ["Zn", "4c", 0, 0.6226, 0.25], ["H", "8f", 0, 0.2852, 0.6197], ["H", "8g", 0.242, 0.5301, 0.25]], "relaxed_in": "r²SCAN", "starting_structure": "a calculated one from the Alexandria database"}, "ground_state": {"method": "r²SCAN", "program": "dft", "energy_above_hull_meV_per_atom": 52, "magnetic_order": "none"}, "notes_on_the_results": {"notes": ["Every transition is moved up by 0.63 eV, which makes the least direct gap 4.47 eV, as in HSE06. That is also its band gap.", "The transition across r²SCAN's least direct gap, at the zone-boundary point k = (0, 1, 0), is allowed: its Kane energy 2|p|²/m is 1.24 eV, as a mean over polarisations (3.7 along a, 0.00 along b and 0.00 along c).", "Some polarisation reaches 1 per μm at 4.47 eV, and at 4.88 eV all of them do, a spread of 0.41 eV. By axis, it is first reached at 4.47 eV along a, 4.88 eV along b and 4.81 eV along c.", "Up to 11 eV, the mean ε₂, smoothed by 0.1 eV, has a peak of 4.3 at 6.3 eV.", "The onsets share the error of HSE06's gap. In our tests on crystals other than halides to which it gave 4 to 6 eV, HSE06 missed 14 measured band gaps by 0.4 eV on average, nearly always too narrow, and 28 edges of absorption by as much, either way."]}, "run_times": {"this_property": ["HSE06 single point with band energies (14 atoms, 24 k-points, bands at 3 k-points): 15 s on 16 vCPUs (Intel Xeon).", "r²SCAN single point with independent-particle optics (14 atoms, 75 k-points, 90 bands, k·p interpolation between the k-points): 70 s on 4 vCPUs (Intel Xeon).", "r²SCAN single point with independent-particle optics (14 atoms, 75 k-points, 1 k-point for the optics, 30 empty bands): 20 s on 4 vCPUs (Intel Xeon).", "Together these used 10 vCPU-minutes."]}}